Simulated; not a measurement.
{"formula": "Sr3ZrTi2O9", "space_group": "P-3m1", "property": "spin–orbit splittings at the band edges", "method": {"name": "r²SCAN with spin–orbit coupling", "program": "dft", "known_error": "In our tests on 11 semiconductors with no atom heavier than tellurium, r²SCAN's split-off energies were typically 5% under the measured ones (in Carrier and Wei, arXiv:cond-mat/0403409), while its gaps are usually too narrow, and its spin splittings have had only one test against measurement (Sakano et al., arXiv:1205.3005)."}, "notes": ["The bands, and so the gap, were made self-consistent with spin–orbit coupling, with no atom moved.", "The crystal has an inversion, which with time reversal keeps every level twofold, so no band's spins are split.", "The remaining notes are on the crystal's structure and ground state.", "The gap in r²SCAN is typically 20 to 30% too narrow, by our tests."], "structure": {"cell": {"a": 5.631, "c": 6.918}, "sites": [["Sr", "1a", 0, 0, 0], ["Sr", "2d", "1/3", "2/3", 0.3235], ["Zr", "1b", 0, 0, 0.5], ["Ti", "2d", "1/3", "2/3", 0.8383], ["O", "3e", 0.5, 0, 0], ["O", "6i", 0.1715, 0.8285, 0.6751]], "relaxed_in": "r²SCAN", "starting_structure": "a calculated one from the Alexandria database"}, "values": {"r²SCAN_gap_without_the_coupling_eV": 2.65, "r²SCAN_gap_with_the_coupling_eV": 2.63, "valence_top_at": "A", "conduction_bottom_at": "Γ", "valence_spin_splitting_meV": 0, "valence_spin_splitting_coefficient_α_eV_Å": 0, "conduction_spin_splitting_meV": 0, "conduction_spin_splitting_coefficient_α_eV_Å": 0}, "ground_state": {"method": "r²SCAN", "program": "dft", "energy_above_hull_meV_per_atom": 21, "magnetic_order": "none"}, "notes_on_the_results": {"notes": ["Without the coupling, the valence edge at A has three levels within 6.7 meV. With it, the second pair of levels there lies 4.9 meV lower than the first, and the third 21 meV lower. The closest fit to one threefold level has a split-off energy of 18 meV. That doesn't count as a value, since unrelated levels can fit so small an energy by chance.", "Without the coupling, the conduction edge at Γ has three levels within 2.0 meV. With it, the second pair of levels there lies 1.4 meV higher than the first, and the third 36 meV higher. The closest fit to one threefold level has a split-off energy of 35 meV, with the reverse of the coupling's sign in p orbitals. That doesn't count as a value, since unrelated levels can fit so small an energy by chance."]}, "run_times": {"this_property": ["r²SCAN+SOC single point with band energies (15 atoms, 4×4×4 k-mesh, with a search for the band edges over many further k-points): 11 s on 16 vCPUs (AMD EPYC)."]}}